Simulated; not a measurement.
{"formula": "ZrO2", "space_group": "Pca2_1", "property": "point defect", "of": {"defect": "As on Zr's site"}, "method": {"name": "r²SCAN supercell at one k-point, searched from several starting structures in PBEsol, corrected for its size, and set against HSE06's band edges, with the energies of the states that are stable or nearly so from a larger supercell of 192 atoms", "program": "VASP 6.6.1, with our DFT code for the band edges and the permittivity, and pydefect 0.10.1 for the correction", "known_error": "Twenty donors' levels were 0.15 eV from measured ones on average, but the seven deeper than 0.1 eV were 0.4 off and the worst 1.4; formation energies were 0.5 eV off for Schottky and Frenkel pairs, nearly all in halides, and a like calculation of neutral oxygen vacancies was 0.8 eV off; those tests had no larger supercell."}, "notes": ["Charges from +1 to −1 were calculated, in a supercell of 96 atoms whose images lie 10.6 Å apart. There, at one mean-value k-point, away from Γ, VASP relaxed 21 defect structures with PBEsol, and then, with r²SCAN, the best at each charge that the defect held. A relaxation stops, often at its first step in the second functional, once it is predicted to gain under 4 meV more in the first or 8 meV in the second, and that gain is counted. One that runs out of steps may have up to 50 meV left. The size correction (after Kumagai and Oba) uses a static permittivity of 22 to 28 by axis.", "The remaining notes are on the crystal's structure and ground state.", "The gap in r²SCAN is typically 20 to 30% too narrow, by our tests."], "caution": "Some of these results are doubtful; see the notes after them.", "structure": {"cell": {"a": 5.287, "b": 5.073, "c": 5.098}, "sites": [["Zr", "4a", 0.0306, 0.2336, 0], ["O", "4a", 0.1342, 0.4323, 0.3582], ["O", "4a", 0.2294, 0.9637, 0.7512]], "relaxed_in": "r²SCAN", "starting_structure": "a calculated one from the Materials Project"}, "values": {"host_band_gap_eV": 5.5, "stable_charges": [1, -1], "transition_levels": [{"charges": "+1/-1", "above_valence_band_eV": 2.48, "below_conduction_band_eV": 3.02}], "formation_energy_with_fermi_level_at_valence_band_top_eV": {"+1": -1.03, "0": 1.82, "-1": 3.92}, "formation_energy_with_fermi_level_in_mid_gap_eV": 1.17, "growth_for_these_energies": {"favours_the_defect": "most", "chemical_potentials_from_elements_at_0_K_eV": {"As": -0.68, "Zr": -7.86}, "in_equilibrium_with": ["solid As₂O₃ from the Materials Project", "solid Zr₂O(AsO₄)₂ (structure by analogy)"]}, "capture_of_a_carrier": {"charge_before": 0, "captures": "hole", "zero_phonon_line_eV": 2.86, "relaxation_energy_eV": 1.69, "mean_phonon_energy_meV": 42, "huang_rhys_factor": 40.1, "classical_barrier_to_nonradiative_capture_eV": 0.2, "emission_peak_if_radiative_eV": 1.17, "emission_width_at_300_K_eV": 0.77}}, "ground_state": {"method": "r²SCAN", "program": "our DFT code", "energy_above_hull_meV_per_atom": 17, "magnetic_order": "none"}, "notes_on_the_results": {"notes": ["Aligned by the mean electrostatic potential, HSE06's valence-band top lies 0.73 eV below r²SCAN's, and its conduction-band bottom 0.38 eV above r²SCAN's, whose gap is 4.39 eV with the supercell's settings. Unless it is said below, a deep level stays put while those edges move, so its depth changes by that edge's shift.", "With r²SCAN, VASP also relaxed the states that are stable or nearly so in a larger supercell, of 192 atoms whose images lie 14.4 Å apart, and corrected them likewise. That changed their energies by +0.04 eV at +1, 0.00 eV at 0 and −0.02 eV at −1. The results include those changes, while the structures, the relaxation that follows a capture and any other state's energy are the first cell's. Counting from the valence-band top, the first cell alone gave (+1/−1) at 2.51 eV.", "The level (+1/−1) takes more than one electron at once (negative U), and there the charge 0 lies 0.38 eV higher.", "At a charge of +1, it has 6 O at 1.80 to 2.04 Å, where Zr had 7 O at 2.04 to 2.27 Å (of which 1 O is now 2.98 Å away), and lies 0.3 Å off the site. At a charge of −1, it has 3 O at 1.85 to 1.92 Å, where Zr had 7 O at 2.04 to 2.27 Å (of which 4 O are now 2.45 to 2.75 Å away), and lies 0.4 Å off the site.", "At a charge of 0 the defect can capture a hole from the valence-band top, which frees 2.86 eV. The atoms then move, by 4.6 amu^½ Å in mass-weighted distance, and give 1.69 eV to phonons, so the emission peaks at 1.17 eV. Of that relaxation, 0.30 eV is the correction for the cell's size, mostly for the ions' polarisation beyond it. The motion and its forces are only those within the cell. By the forces that set off that motion, the phonons' mean energy is 42 meV, and so the Huang–Rhys factor is 40. That makes the band 0.63 eV wide at half its height in the cold, and 0.77 eV at 300 K. The two states' parabolas cross 0.20 eV up, which is the classical barrier to capture without light. Any error in HSE06's gap passes into these energies. This capture is at the level (+1/0), 2.86 eV above the valence-band top and 2.64 eV below the conduction-band bottom. That isn't among the levels above, since the state at a charge of 0 misses being stable by 0.38 eV where it comes nearest. In that state, with one unpaired electron and 62% of the atoms' spin on one As and two O, it has 5 O at 1.81 to 2.23 Å, where Zr had 7 O at 2.04 to 2.27 Å (of which 2 O are now 2.56 to 2.81 Å away), and lies 0.4 Å off the site. Stiff modes rule the phonons' mean energy, so the Huang–Rhys factor is a lower bound. The hole is taken from its band's edge, though by this method it first traps itself in this crystal, by 0.52 eV, which would lower the zero-phonon line by as much. In our tests in GaN, this method's emission peaks were 0.15 to 0.9 eV too low.", "O₂ is taken as no richer than at 1000 K and 1 bar, and all else is at 0 K. With the Fermi level less than 1.03 eV above the valence-band top, or less than 1.58 eV below the conduction-band bottom, its energy is below zero, so it would form until it had pushed the Fermi level back.", "Only the nearest neighbours are listed, so longer bonds may be left out. HSE06 often makes so wide a gap too narrow, by a few tenths of an eV or, in the widest, by over 2 eV, so levels may lie further from one edge or both than is given, and one just inside the true gap may be missed. The edges' error also passes into the formation energies of charged states, and of those with a shallow or localised carrier.", "The functionals r²SCAN, HSE06 and DD-RSH-CAM agree that this defect can turn positive (a donor level) or negative (an acceptor level), and that it is stable at a charge of +1 and −1. A level counts here however deep it is, and needn't dope the crystal. The one level that can be compared is (+1/−1): r²SCAN, HSE06 and DD-RSH-CAM put it 45%, 46% and 50% of the way up their gaps, and differ by 5% of the gap. These results aren't independent: each hybrid starts from r²SCAN's structures and spins and tries no other charge, and r²SCAN takes HSE06's band edges.", "Across a series of dopants on Zr's site in this crystal, r²SCAN, HSE06 and DD-RSH-CAM agree on the trend of the levels that all three give as values. Among 12 dopants, 24 pairs of those levels have the same charges and lie at least 5% of the gap apart in some functional, and all three put 24 of these pairs in the same order. That leaves out any level that one of them doesn't settle, on which they may agree less. On whether a dopant can turn positive, negative, both or neither anywhere in the gap, they agree for 9 of the 10 whose stable charges all three give.", "The remaining notes are on the crystal's structure and ground state.", "The crystal lies 17 meV per atom above another structure of this formula, a measured one (COD 2300296) in space group P2_1/c."]}, "run_times": {"this_property": ["Our DFT code, r²SCAN single point (12 atoms, 72 k-points): 4 s on 4 vCPUs (AMD EPYC).", "Our DFT code, HSE06 single point with band energies (12 atoms, 36 k-points, bands at 8 k-points): 55 s on 16 vCPUs (Intel Xeon).", "Our DFT code, r²SCAN single point with band energies (12 atoms, 128 k-points, bands at 4 k-points): 6 s on 4 vCPUs (AMD EPYC).", "Our DFT code, r²SCAN DFPT Γ-point phonons, permittivity and Born charges with their ground state (12 atoms, 72 k-points, further k-points of its own for the field's response): 13 s on 16 vCPUs (AMD EPYC).", "pydefect, finite-size charge corrections, 31 runs: 2 to 3 s each on 4 vCPUs, summing to 76 s.", "Its runs, timed or not, include those on the perfect crystal, and any on an element, but not those behind its hull of competing phases."]}}